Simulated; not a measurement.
{"formula": "Ta5B2P", "space_group": "I4/mcm", "property": "surface energy and work function", "of": {"face": "(0 0 1)", "terminations": ["P, with 2 Ta at 1.25 Å beneath it as cut", "2 Ta, with TaB2 at 1.62 Å beneath it as cut"]}, "method": {"name": "r²SCAN on a slab", "program": "dft", "known_error": "In our r²SCAN tests, work functions were 0.2 eV too low on average and up to 0.7 (37 faces of 16 crystals), and five elements' mean surface energies within 21% of measurement; compounds' are untested."}, "notes": ["The surface stress is rough: in our test on one face of a metal, it went from 0.8 to 1.9 N/m with the mesh and the thickness.", "The cut breaks 31.5 Ta–Ta (2.89 to 3.24 Å) and 26.3 Ta–P (2.62 to 2.87 Å) bonds per nm², for the two new faces together.", "The slab's two sides differ, so its energy and stress are their means, and any pair of numbers is in the order of the terminations.", "The slab is bare and stoichiometric. A learned potential (PET-OMat) chose its cut and starting positions, from which r²SCAN relaxed it, with its middle held. A reconstruction may have been missed, and no other thickness was tried.", "The values leave out spin–orbit coupling."], "values": {"mean_surface_energy_J_per_m2": 2.64, "work_function_eV": [4.47, 4.52], "mean_tensile_surface_stress_averaged_over_directions_N_per_m": 2.9, "outer_atoms_move_out_from_slab_middle_A": [{"P": -0.19}, {"Ta": -0.04}]}, "structure": {"cell": {"a": 6.167, "c": 11.47}, "sites": [["Ta", "4c", 0, 0, 0], ["Ta", "16l", 0.1669, 0.6669, 0.1411], ["B", "8h", 0.3827, 0.8827, 0], ["P", "4a", 0, 0, 0.25]], "relaxed_in": "r²SCAN", "starting_structure": "a calculated one from the Alexandria database", "slab": {"atoms": 32, "thickness_A": 11.5, "surface_cell": {"a": 6.17, "b": 6.17, "gamma": 90.0}}}, "ground_state": {"method": "r²SCAN", "program": "dft", "energy_above_hull_meV_per_atom": 0, "magnetic_order": "none"}, "notes_on_the_results": {"notes": ["Another cut of this face gives 2.6 J/m²."]}, "run_times": {"this_property": ["The learned potential PET-OMat, first guess at the structure, which DFT may not use (16 atoms): 9 s on 4 vCPUs (Intel Xeon).", "The learned potential PET-OMat, screening and relaxations of candidate slabs, 3 runs (at most 112 atoms): from 66 s (1 face) to 3.5 min (13 faces) on 16 vCPUs (AMD EPYC), summing to 5.7 min.", "r²SCAN relaxation in a fixed cell, 7 runs (cell with vacuum): from 31 s (48 atoms, 25 k-points, 6 steps) to 4.5 min (64 atoms, 18 k-points, 7 steps) on 16 vCPUs, summing to 14 min.", "r²SCAN single point, 13 runs: from 14 s (32 atoms, 81 k-points, cell with vacuum) to 4.8 min (64 atoms, 45 k-points, cell with vacuum) on 16 vCPUs, summing to 19 min.", "Together these used 10 vCPU-hours.", "These runs were for 7 cuts of its faces together."]}}